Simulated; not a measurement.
{"formula": "C20H15N2OP", "space_group": "P-1", "property": "spin–orbit splittings at the band edges", "method": {"name": "r²SCAN with spin–orbit coupling", "program": "dft", "known_error": "In our tests on 11 semiconductors with no atom heavier than tellurium, r²SCAN's split-off energies were typically 5% under the measured ones (in Carrier and Wei, arXiv:cond-mat/0403409), while its gaps are usually too narrow, and its spin splittings have had only one test against measurement (Sakano et al., arXiv:1205.3005)."}, "notes": ["The bands, and so the gap, were made self-consistent with spin–orbit coupling, with no atom moved.", "The crystal has an inversion, which with time reversal keeps every level twofold, so no band's spins are split.", "Coordinates of k are in the reciprocal axes of the conventional cell.", "The remaining notes are on the crystal's structure and ground state.", "In a crystal of molecules, the gap in r²SCAN+rVV10 was typically 35 to 45% narrower than by G₀W₀ in our tests."], "values": {"r²SCAN_gap_without_the_coupling_eV": 2.7, "r²SCAN_gap_with_the_coupling_eV": 2.7, "valence_top_at": "near k = (0, 0.5, −0.33)", "conduction_bottom_at": "zone-boundary point k = (0.5, −0.5, 0)", "valence_spin_splitting_meV": 0, "valence_spin_splitting_coefficient_α_eV_Å": 0, "conduction_spin_splitting_meV": 0, "conduction_spin_splitting_coefficient_α_eV_Å": 0}, "structure": {"cell": {"a": 8.242, "b": 10.434, "c": 10.366, "alpha": 111.44, "beta": 103.53, "gamma": 92.09}, "sites": [["C", "2i", 0.0461, 0.2411, 0.1659], ["C", "2i", 0.0745, 0.1803, 0.2646], ["C", "2i", 0.1174, 0.7254, 0.3423], ["C", "2i", 0.1199, 0.1962, 0.0498], ["C", "2i", 0.156, 0.2045, 0.842], ["C", "2i", 0.1872, 0.6111, 0.2662], ["C", "2i", 0.1785, 0.0742, 0.2526], ["C", "2i", 0.2106, 0.4395, 0.7604], ["C", "2i", 0.2212, 0.8402, 0.4539], ["C", "2i", 0.2171, 0.4953, 0.6573], ["C", "2i", 0.224, 0.0877, 0.0365], ["C", "2i", 0.2618, 0.099, 0.8307], ["C", "2i", 0.2518, 0.0282, 0.1407], ["C", "2i", 0.2877, 0.518, 0.9052], ["C", "2i", 0.2995, 0.6282, 0.6992], ["C", "2i", 0.3606, 0.611, 0.3036], ["C", "2i", 0.3698, 0.6513, 0.9466], ["C", "2i", 0.3754, 0.7068, 0.8442], ["C", "2i", 0.3943, 0.8395, 0.4894], ["C", "2i", 0.4642, 0.725, 0.4153], ["H", "2i", 0.035, 0.6788, 0.828], ["H", "2i", 0.0167, 0.2115, 0.3532], ["H", "2i", 0.1068, 0.5228, 0.1783], ["H", "2i", 0.1592, 0.4339, 0.5442], ["H", "2i", 0.1656, 0.9293, 0.5105], ["H", "2i", 0.1987, 0.03, 0.3339], ["H", "2i", 0.2831, 0.4759, 0.9858], ["H", "2i", 0.3043, 0.6709, 0.619], ["H", "2i", 0.3169, 0.0633, 0.7404], ["H", "2i", 0.3306, 0.9457, 0.1282], ["H", "2i", 0.4155, 0.5216, 0.2464], ["H", "2i", 0.4279, 0.7117, 0.0598], ["H", "2i", 0.4344, 0.8122, 0.8771], ["H", "2i", 0.4005, 0.2738, 0.5559], ["H", "2i", 0.4758, 0.9283, 0.5757], ["P", "2i", 0.1049, 0.2648, 0.6951], ["O", "2i", 0.1533, 0.1669, 0.5683], ["N", "2i", 0.0879, 0.2541, 0.9504], ["N", "2i", 0.2963, 0.0418, 0.9259]], "relaxed_in": "r²SCAN+rVV10", "starting_structure": "a measured one from the Crystallography Open Database"}, "ground_state": {"method": "r²SCAN+rVV10", "program": "dft", "energy_above_hull_meV_per_atom": 221, "magnetic_order": "none"}, "notes_on_the_results": {"notes": ["Without the coupling, neither edge is a threefold level that lies clear of the other bands, so no split-off energy is given."]}, "run_times": {"this_property": ["r²SCAN single point, 2 runs (78 atoms): 10 s (12 k-points) and 33 s (60 k-points) on 16 vCPUs (Intel Xeon).", "r²SCAN single point with band energies, 2 runs (78 atoms, 12 k-points): 43 s (bands at 37 k-points) and 53 s (bands at 69 k-points) on 16 vCPUs (Intel Xeon).", "r²SCAN+SOC single point with band energies (78 atoms, 12 k-points, with a search for the band edges over many further k-points): 43 s on 16 vCPUs (Intel Xeon).", "Together these used 49 vCPU-minutes."]}}